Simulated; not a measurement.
{"formula": "La2HfN2S2", "space_group": "I4/mmm", "property": "band gap under pressure", "method": {"name": "r²SCAN, from cells of slightly less and more volume with the shape and atoms relaxed, at 0 K", "program": "dft", "known_error": "In our tests of r²SCAN on nine mostly stiff crystals without moments, the gap's dE/d ln V was on average 1.0 eV from the measured one and its dE/dP 7 meV per GPa, though a soft crystal's error per GPa can be many times that."}, "notes": ["The slopes leave out spin–orbit coupling, which can change them.", "The remaining notes are on the crystal's structure and ground state.", "The gap in r²SCAN is typically 20 to 30% too narrow, by our tests.", "With spin–orbit coupling a gap in r²SCAN is usually too narrow, so it needn't be nearer the real one than the gap without."], "structure": {"cell": {"a": 4.246, "c": 14.727}, "sites": [["La", "4e", 0, 0, 0.381], ["Hf", "2a", 0, 0, 0], ["N", "4c", 0, 0.5, 0], ["S", "4e", 0, 0, 0.1766]], "relaxed_in": "r²SCAN", "starting_structure": "a calculated one from the Alexandria database"}, "values": {"gap_slope_with_pressure_meV_per_GPa": -23.0, "gap_slope_with_log_volume_eV": 2.64, "least_direct_gap_slope_with_log_volume_eV": 1.77, "hydrostatic_bulk_modulus_GPa": 115}, "ground_state": {"method": "r²SCAN", "program": "dft", "energy_above_hull_meV_per_atom": 12, "band_gap_eV": 1.16, "band_gap_with_spin_orbit_eV": 1.01, "magnetic_order": "none"}, "notes_on_the_results": {"notes": ["With 2% less and more volume (steps of 0.02 in ln V), and the shape and atoms relaxed, the pressure changes by +2.43 and −2.16 GPa, which is a bulk modulus of 115 GPa. Each 1% of volume changes a by 0.24% and c by 0.52%.", "The r²SCAN gap changes by −53 meV when squeezed and by +53 meV when stretched, so dE/d ln V is 2.64 eV and dE/dP is −23.0 meV per GPa.", "The least direct gap changes by −38 meV when squeezed and by +33 meV when stretched, so its dE/d ln V is 1.77 eV and its dE/dP is −15.4 meV per GPa."]}, "run_times": {"this_property": ["r²SCAN relaxation in a fixed cell, 5 runs (7 atoms, 288 k-points): from 12 s (1 step) to 21 s (4 steps) on 4 vCPUs (AMD EPYC), summing to 80 s.", "r²SCAN single point with band energies, 3 runs (7 atoms, 64 k-points, bands at 39 k-points): 8 to 9 s each on 4 vCPUs (AMD EPYC), summing to 25 s.", "Together these used 7.0 vCPU-minutes."]}}